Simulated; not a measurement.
{"fragment": "BHBr", "formula": "BHBr", "face": "Mo(110)", "about": "Part of a network of reactions for the thermal atomic layer deposition of Mo on itself. The slab was cut from the crystal at rev-vdW-DF2's lattice (a = 3.149 Å), and is 6.7 Å thick, with its lowest 50% of atoms held. In rev-vdW-DF2's tests of this slab with Cl, CO and an adatom, a finer k-mesh than the energies' moved an energy of adsorption by up to 0.03 eV (1.5%), a wider cell (where the site was the same) by 0.02 eV (0.8%), and more held layers by 0.02 eV (0.9%), where the percentages are of those energies' mean size. ", "method": "Plane-wave PAW DFT. rev-vdW-DF2 made the structures and vibrations, from starts that learned potentials proposed, and r²SCAN+rVV10, optB88-vdW and RPBE are single points on those structures. optB88-vdW is close kin to rev-vdW-DF2, so their agreement shows little, and RPBE has no dispersion, so it binds large fragments too weakly. A star marks what is adsorbed. Each fragment is alone in its cell on a clean face, where a film that grows is crowded and rough. Energies are electronic, with no zero-point energy unless they say so. The slab is Mo64, with its lowest 32 atoms held, in a cell of 1.12 nm² by 22.5 Å, with a dipole correction. Its k-mesh is 2×2 shifted for structures and 3×3 for energies, which are extrapolated from a Gaussian smearing of 0.2 eV. Each energy had a search for lower electronic states. rev-vdW-DF2's also tested for a magnet, and the other methods have spin only where it found one. Free molecules and solids were relaxed in rev-vdW-DF2 too, in cells and meshes of their own, and each method has one cutoff for them and the slab. Atoms count as bonded within 1.22 times the sum of their covalent radii plus 0.1 Å, and hollows of different stacking aren't told apart. Wavenumbers are with the slab held still, so by the reduced mass the stretch of a bond to one of its atoms is too low, by up to about half where that atom is much the lighter.", "search": "The learned potential PET-MAD relaxed 40 starts, which were made by docking it at random sites. It then tried 16 changes to the lowest. Another learned potential relaxed 96 more starts. DFT relaxed 4 of the proposed structures.", "known_errors": ["Against 9 binding energies of H, O and small molecules on Ru, Rh and Ir, derived from measurements, the mean absolute error was 0.33 eV (29% of the mean size) in rev-vdW-DF2, 0.49 (43%) in r²SCAN+rVV10, 0.33 (29%) in optB88-vdW and 0.29 (25%) in RPBE. In rev-vdW-DF2, all of them were too strong. RPBE's error is mostly that of NH₃ and two alkanes, which it binds too weakly or not at all. In rev-vdW-DF2, 7 differences between them of over 0.2 eV (0.61 on average) were 25% off, and 100% had the right sign. So rev-vdW-DF2 missed our pass mark (0.2 eV and 25%, with differences under 50% off and 85% right in sign). Trends between faces are barely tested. No measured case had a halogen, a precursor or a large ligand, or was on Mo or a compound.", "A random 75 early fragments were searched again, about three times as hard and from another seed. In rev-vdW-DF2 that found a state over 0.1 eV lower (3% of a mean formation energy) in 6 of them, by at most 0.8 eV. The larger ones among them had had about 50 to 65 starts on PET-MAD, where later ones have 112."], "first_starts_that_became_something_else_on_PET-MAD": {"BH* + Br*": 28}, "formation_energy_eV": {"reaction": "BH3(g) + HBr(g) → BHBr* + 1.5 H2(g)", "rev-vdW-DF2": -3.1, "r²SCAN+rVV10": -3.3, "optB88-vdW": -2.98, "RPBE": -2.42, "range": "0.88 eV, 30% of their mean size (0.32 eV without RPBE)", "signs": "agree"}, "in_rev-vdW-DF2": {"bonded": "B to 4 Mo; H to 1 Mo; Br to 1 Mo", "bonds_to_the_slab_Å": {"B1–Mo(s)": [2.13, 2.22, 2.69, 2.69], "H2–Mo(s)": [1.97], "Br3–Mo(s)": [2.82]}, "own_bonds_Å": {"B1–H2": 1.27, "B1–Br3": 2.0}, "bader_charge_e": -0.73, "bader_charges_e": {"B1": 0.25, "H2": -0.51, "Br3": -0.47}, "work_function_eV": {"clean": 4.84, "with_it": 4.7}, "d_band_centre_of_the_bonded_atoms_when_clean_eV": -0.21, "largest_move_of_a_slab_atom_Å": 0.11, "wavenumbers_cm-1": "31 62 147 147 370 457 675 1147 2023", "poses_and_their_eV_above_it_on_the_structures_mesh": [["B to 4 Mo; H to 1 Mo; Br to 1 Mo", 0.0], ["B to 4 Mo; H to 1 Mo; Br to 2 Mo", 0.1], ["B to 3 Mo; H to 1 Mo; Br to 2 Mo", 0.16]], "structure_Å": "B1 0.00 0.00 1.52; H2 0.69 0.97 1.98; Br3 -0.84 -1.19 2.90; Mo(s) -0.98 -1.39 0.09; Mo(s) -1.86 1.23 0.02; Mo(s) 1.78 -1.34 0.02; Mo(s) 0.89 1.26 0.04"}, "run_times": ["a search for a fragment's poses with the learned potential PET-MAD (67 atoms): 105 s on 16 vCPUs (AMD EPYC).", "relaxations with a learned potential, and not DFT (67 atoms): 7 s on one shared H100.", "rev-vdW-DF2 relaxation of a slab, 5 runs (64 to 67 atoms): 29 to 64 s each on 16 vCPUs (AMD EPYC).", "rev-vdW-DF2 single point on a slab, with a search for lower electronic states, 4 runs (64 to 67 atoms): 19 to 996 s each on 16 vCPUs (AMD EPYC, Intel Xeon).", "r²SCAN+rVV10 single point on a slab, with a search for lower electronic states, 2 runs (64 to 67 atoms): 123 to 153 s each on 16 vCPUs (AMD EPYC).", "optB88-vdW single point on a slab, with a search for lower electronic states, 2 runs (64 to 67 atoms): 35 to 37 s each on 16 vCPUs (AMD EPYC).", "RPBE single point on a slab, with a search for lower electronic states, 2 runs (64 to 67 atoms): 32 to 164 s each on 16 vCPUs (AMD EPYC, Intel Xeon).", "rev-vdW-DF2 force constants of an adsorbate by finite differences in the DFT code (67 atoms): 214 s on 16 vCPUs (AMD EPYC)."]}